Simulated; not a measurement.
{"formula": "CH3LiO3", "space_group": "Pna2_1", "property": "phonon spectrum", "method": {"name": "harmonic phonons by finite displacements in r²SCAN+rVV10", "program": "The DFT code for the forces and phonopy 4.13 for the interpolation, with our own scripts for the force constants and sums", "known_error": "In our tests of r²SCAN on insulators without moments, the highest optical frequency at Γ, without any longitudinal shift, was typically 1.3% from the measured one (91 crystals) and the entropy at 298 K 1.2% (62), with nine in ten within about 6 and 4%, but one soft polar mode was 30% too low."}, "notes": ["The force constants are from frozen waves at 8 distinct wavevectors, on a superlattice that is at least 9 Å across.", "The LO–TO splitting is from Born charges and ε∞ found by perturbation theory with r²SCAN.", "The optical frequencies at Γ are without the shift of the longitudinal modes.", "The sums over the modes are given whether or not the crystal survives to each temperature, and leave out anharmonicity and thermal expansion.", "An instability between the calculated wavevectors could be missed, as could a weak one to a uniform strain.", "The Debye temperature is that of a Debye spectrum with the same mean frequency, and can lie far from the usual one, which rests on the sound waves.", "Wavevectors q are in the reciprocal axes of the conventional cell.", "The remaining notes are on the crystal's structure and ground state.", "The gap in r²SCAN+rVV10 is typically 20 to 30% too narrow, by our tests."], "caution": "Some of these results are doubtful; see the notes after them.", "structure": {"cell": {"a": 9.917, "b": 6.206, "c": 4.759}, "sites": [["Li", "4a", 0.0515, 0.114, 0], ["H", "4a", 0.0196, 0.5197, 0.3843], ["H", "4a", 0.1275, 0.6038, 0.6046], ["H", "4a", 0.2087, 0.6482, 0.1068], ["C", "4a", 0.2008, 0.1083, 0.4821], ["O", "4a", 0.0301, 0.6055, 0.5561], ["O", "4a", 0.0917, 0.0815, 0.6115], ["O", "4a", 0.2142, 0.0943, 0.2199]], "relaxed_in": "r²SCAN+rVV10", "starting_structure": "a calculated one from the Materials Project"}, "values": {"has_imaginary_modes": null, "highest_frequency_cm-1": 3494, "optical_frequencies_at_gamma_cm-1": [43, 49, 75, 84, 87, 105, 111, 114, 117, 131, 133, 133, 137, 156, 173, 179, 179, 186, 187, 194, 196, 212, 237, 243, 244, 245, 251, 277, 279, 287, 292, 315, 318, 459, 461, 467, 467, 468, 470, 484, 491, 501, 503, 515, 532, 635, 637, 724, 728, 736, 764, 795, 795, 804, 805, 884, 887, 908, 913, 976, 982, 1064, 1064, 1065, 1066, 1385, 1385, 1392, 1393, 1400, 1402, 1403, 1408, 1608, 1609, 1616, 1636, 1655, 1658, 1698, 1708, 2962, 2962, 2962, 2963, 3158, 3171, 3182, 3213, 3362, 3365, 3484, 3484], "highest_longitudinal_frequency_at_gamma_cm-1": 3494, "frequencies_at_zone_boundary_cm-1": {"q = (1/2, 0, 0)": [28, 28, 49, 49, 69, 69, 84, 84, 96, 96, 109, 109, 136, 136, 146, 146, 152, 152, 178, 178, 184, 184, 206, 206, 222, 222, 230, 230, 256, 256, 280, 280, 296, 296, 320, 320, 460, 460, 467, 467, 470, 470, 492, 492, 502, 502, 538, 538, 636, 636, 726, 726, 765, 765, 795, 795, 807, 807, 886, 886, 910, 910, 981, 981, 1064, 1064, 1065, 1065, 1385, 1385, 1393, 1393, 1401, 1401, 1409, 1409, 1608, 1608, 1640, 1640, 1664, 1664, 1704, 1704, 2962, 2962, 2963, 2963, 3175, 3175, 3226, 3226, 3364, 3364, 3486, 3486], "q = (0, 1/2, 0)": [41, 41, 50, 50, 76, 76, 90, 90, 108, 108, 126, 126, 134, 134, 136, 136, 147, 147, 176, 176, 193, 193, 193, 193, 218, 218, 239, 239, 258, 258, 283, 283, 292, 292, 319, 319, 466, 466, 467, 467, 476, 476, 488, 488, 513, 513, 532, 532, 638, 638, 726, 726, 741, 741, 799, 799, 799, 799, 901, 901, 922, 922, 980, 980, 1064, 1064, 1065, 1065, 1388, 1388, 1390, 1390, 1401, 1401, 1404, 1404, 1609, 1609, 1617, 1617, 1660, 1660, 1702, 1702, 2962, 2962, 2963, 2963, 3164, 3164, 3191, 3191, 3363, 3363, 3490, 3490], "q = (1/2, 1/2, 0)": [57, 57, 62, 62, 74, 74, 83, 83, 106, 106, 124, 124, 132, 132, 138, 138, 151, 151, 161, 161, 186, 186, 206, 206, 218, 218, 240, 240, 259, 259, 277, 277, 291, 291, 321, 321, 466, 466, 468, 468, 477, 477, 483, 483, 506, 506, 541, 541, 638, 638, 726, 726, 741, 741, 797, 797, 802, 802, 898, 898, 921, 921, 982, 982, 1065, 1065, 1065, 1065, 1388, 1388, 1390, 1390, 1401, 1401, 1405, 1405, 1614, 1614, 1615, 1615, 1662, 1662, 1703, 1703, 2961, 2961, 2963, 2963, 3179, 3179, 3184, 3184, 3363, 3363, 3489, 3489], "q = (0, 0, 1/2)": [65, 65, 90, 90, 96, 96, 103, 103, 109, 109, 115, 115, 143, 143, 150, 150, 165, 165, 173, 173, 197, 197, 207, 207, 211, 211, 221, 221, 258, 258, 261, 261, 265, 265, 287, 287, 452, 452, 453, 453, 485, 485, 488, 488, 516, 516, 523, 523, 717, 717, 724, 724, 788, 788, 801, 801, 810, 810, 822, 822, 935, 935, 939, 939, 1064, 1064, 1065, 1065, 1392, 1392, 1394, 1394, 1404, 1404, 1406, 1406, 1633, 1633, 1654, 1654, 1686, 1686, 1691, 1691, 2963, 2963, 2963, 2963, 3166, 3166, 3173, 3173, 3443, 3443, 3450, 3450], "q = (1/2, 1/2, 1/2)": [65, 65, 82, 82, 92, 92, 102, 102, 111, 111, 118, 118, 137, 137, 148, 148, 171, 171, 172, 172, 204, 204, 206, 206, 221, 221, 229, 229, 256, 256, 258, 258, 267, 267, 283, 283, 452, 452, 459, 459, 484, 484, 485, 485, 520, 520, 521, 521, 719, 719, 719, 719, 790, 790, 792, 792, 815, 815, 819, 819, 931, 931, 952, 952, 1064, 1064, 1065, 1065, 1390, 1390, 1394, 1394, 1404, 1404, 1405, 1405, 1635, 1635, 1638, 1638, 1689, 1689, 1689, 1689, 2962, 2962, 2963, 2963, 3167, 3167, 3170, 3170, 3443, 3443, 3445, 3445], "q = (0, 1/2, 1/2)": [66, 66, 84, 84, 92, 92, 108, 108, 112, 112, 116, 116, 130, 130, 156, 156, 165, 165, 174, 174, 199, 199, 210, 210, 220, 220, 225, 225, 255, 255, 260, 260, 265, 265, 287, 287, 451, 451, 460, 460, 482, 482, 486, 486, 519, 519, 522, 522, 717, 717, 721, 721, 784, 784, 800, 800, 810, 810, 821, 821, 931, 931, 952, 952, 1064, 1064, 1065, 1065, 1390, 1390, 1395, 1395, 1404, 1404, 1404, 1404, 1633, 1633, 1640, 1640, 1688, 1688, 1690, 1690, 2962, 2962, 2963, 2963, 3166, 3166, 3171, 3171, 3443, 3443, 3446, 3446], "q = (1/2, 0, 1/2)": [72, 72, 72, 72, 101, 101, 101, 101, 114, 114, 114, 114, 146, 146, 146, 146, 168, 168, 168, 168, 202, 202, 202, 202, 217, 217, 217, 217, 262, 262, 262, 262, 275, 275, 275, 275, 452, 452, 452, 452, 487, 487, 487, 487, 520, 520, 520, 520, 721, 721, 721, 721, 792, 792, 792, 792, 818, 818, 818, 818, 937, 937, 937, 937, 1064, 1064, 1064, 1064, 1393, 1393, 1393, 1393, 1405, 1405, 1405, 1405, 1643, 1643, 1643, 1643, 1689, 1689, 1689, 1689, 2963, 2963, 2963, 2963, 3170, 3170, 3170, 3170, 3447, 3447, 3447, 3447]}, "dispersion_cm-1": {"(ζ, 0, 0)": {"ζ = 0": [0, 0, 0, 43, 49, 75, 84, 87, 106, 111, 114, 117, 131, 133, 134, 137, 156, "…", 3236, 3362, 3365, 3484, 3487], "ζ = 1/4*": [14, 28, 39, 46, 53, 70, 84, 85, 95, 106, 109, 121, 135, 136, 139, "…", 3233, 3362, 3365, 3485, 3486], "ζ = 1/2": [28, 28, 49, 49, 69, 69, 83, 83, 96, 96, 109, 109, 136, 136, 146, 146, 152, 152, 178, 178, 184, 184, 206, 206, 222, 222, 230, 230, 256, 256, "…", 2963, 2963, 3175, 3175, 3226, 3226, 3364, 3364, 3486, 3486]}, "(0, ζ, 0)": {"ζ = 0": [0, 0, 0, 43, 49, 75, 84, 87, 105, 111, 114, 117, 131, 133, 133, 137, 156, "…", 3213, 3362, 3365, 3484, 3494], "ζ = 1/4*": [23, 23, 49, 50, 72, 73, 77, 89, 106, 107, 114, 120, 130, 133, 140, "…", 3205, 3362, 3364, 3486, 3493], "ζ = 1/2": [41, 41, 50, 50, 76, 76, 90, 90, 108, 108, 126, 126, 133, 133, 136, 136, 147, 147, 176, 176, 193, 193, 193, 193, 218, 218, 239, 239, 258, 258, "…", 2963, 2963, 3164, 3164, 3191, 3191, 3363, 3363, 3490, 3490]}, "(0, 0, ζ)": {"ζ = 0": [0, 0, 0, 43, 49, 75, 84, 87, 105, 112, 114, 117, 131, 133, 133, 137, 158, "…", 3213, 3365, 3410, 3484, 3484], "ζ = 1/4*": [24, 54, 64, 75, 76, 88, 96, 97, 98, 110, 119, 119, 125, 138, 139, "…", 3193, 3397, 3423, 3474, 3475], "ζ = 1/2": [65, 65, 90, 90, 96, 96, 103, 103, 109, 109, 115, 115, 143, 143, 150, 150, 165, 165, 173, 173, 197, 197, 207, 207, 211, 211, 221, 221, 258, 258, "…", 2963, 2963, 3166, 3166, 3173, 3173, 3443, 3443, 3450, 3450]}}, "density_of_states": {"bin_width_cm-1": 200, "percent_of_modes": [23, 15, 12, 8, 9, 4, 4, 4, 8, 0, 0, 0, 0, 0, 4, 4, 1, 3]}, "mean_frequency_cm-1": 959, "mean_frequency_by_element_cm-1": {"Li": 442, "H": 1669, "C": 908, "O": 438}, "debye_temperature_of_the_mean_frequency_K": 1840, "widest_gap_cm-1": 1253, "branch_groups": [{"branches": 36, "range_cm-1": [0, 332], "kinetic_energy_percent": {"O": 72, "C": 13}}, {"branches": 12, "range_cm-1": [450, 545], "kinetic_energy_percent": {"Li": 81, "O": 15}}, {"branches": 16, "range_cm-1": [635, 986], "kinetic_energy_percent": {"H": 71, "O": 22}}, {"branches": 4, "range_cm-1": [1064, 1066], "kinetic_energy_percent": {"H": 56, "C": 38}}, {"branches": 8, "range_cm-1": [1385, 1410], "kinetic_energy_percent": {"H": 45, "O": 34, "C": 21}}, {"branches": 8, "range_cm-1": [1608, 1708], "kinetic_energy_percent": {"H": 50, "C": 34, "O": 15}}, {"branches": 4, "range_cm-1": [2961, 2964], "kinetic_energy_percent": {"H": 92}}, {"branches": 4, "range_cm-1": [3158, 3236], "kinetic_energy_percent": {"H": 94}}, {"branches": 4, "range_cm-1": [3362, 3494], "kinetic_energy_percent": {"H": 94}}], "zero_point_energy_meV_per_atom": 178.4, "vibrational_free_energy_meV_per_atom": {"50 K": 178, "100 K": 177, "200 K": 169, "298 K": 157, "600 K": 95, "1000 K": -28}, "vibrational_entropy_J_per_K_mol_atoms": {"50 K": 1.4, "100 K": 4.3, "200 K": 9.8, "298 K": 14.2, "600 K": 24.6, "1000 K": 34.2}, "isochoric_heat_capacity_J_per_K_mol_atoms": {"50 K": 2.7, "100 K": 5.9, "200 K": 9.8, "298 K": 12.4, "600 K": 17.3, "1000 K": 20.4}, "isochoric_specific_heat_at_298_K_J_per_g_K": 1.42, "mean_on_site_force_constant_N_per_m": {"Li": 88, "H": 237, "C": 933, "O": 465}, "rms_displacement_along_one_axis_at_298_K_Å": null, "rms_displacement_along_one_axis_at_0_K_Å": null, "rms_displacement_by_axis_at_298_K_Å": null}, "ground_state": {"method": "r²SCAN+rVV10", "program": "dft", "energy_above_hull_meV_per_atom": 68, "magnetic_order": "none"}, "notes_on_the_results": {"notes": ["No mode is imaginary at the wavevectors that were calculated. Between them the interpolation dips to 5i cm⁻¹ in a few modes, which is probably its own error.", "The zone's boundary is listed only where a wave doubles the cell. The softest mode there has 72% of its kinetic energy on O, 13% on C and 11% on Li, and moves the atoms mostly along b.", "The displacements are unsettled and may be far off, and the sums at 50 to 200 K are less sure than the rest, since they rest on the longest waves, which the interpolation makes too soft.", "A mode at Γ or on the zone's boundary is too soft, beside the calculation's noise, to be sure of its frequency or that it's real.", "The dispersion's lines are in the reciprocal axes of the conventional cell, and run from Γ up to the wave that doubles the primitive cell. A point with * is interpolated, which is least sure for the lowest branches, and can make a real mode imaginary. At ζ = 0 the longitudinal modes have their shift for that direction. On a superlattice under 10 Å across, a low mode with * can be off by half or more, as one was in our test of HfVGe. Here the interpolation may well make the lowest modes too soft. Only the lowest and the highest modes are listed, and … stands for the rest."]}, "run_times": {"this_property": ["r²SCAN+rVV10 single point (32 atoms, 32 k-points): 18 s on 4 vCPUs (AMD EPYC).", "r²SCAN+rVV10 single point, 216 runs: from 6 s (32 atoms, 32 k-points) to 17 s (64 atoms, 16 k-points) on 16 vCPUs (AMD EPYC), summing to 39 min.", "r²SCAN DFPT permittivity and Born charges with their ground state (32 atoms, 36 k-points, further k-points of its own for the field's response): 11 s on 16 vCPUs (AMD EPYC).", "phonopy, phonon spectrum and thermal properties from given force constants (32 atoms): 8 s on 4 vCPUs (AMD EPYC).", "phonopy, phonon density of states from given force constants (32 atoms): 3 s on 4 vCPUs (AMD EPYC).", "phonopy, phonon dispersion from given force constants (32 atoms): 2 s on 4 vCPUs (AMD EPYC).", "Together these used 11 vCPU-hours."]}}